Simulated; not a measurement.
{"formula": "Rb2TeSe2", "space_group": "Cmc2_1", "property": "quasiparticle band gap", "method": {"name": "G₀W₀ from r²SCAN, without phonons or spin–orbit coupling, but for the values that name the coupling", "program": "dft", "known_error": "In our tests on 16 semiconductors with heavy atoms, none an oxide, G₀W₀ from r²SCAN missed the measured band gap by 0.2 eV on average without spin–orbit coupling, and by 0.13 with it."}, "notes": ["For the gap with spin–orbit coupling, each band edge is moved as the coupling moves it in r²SCAN.", "The DFT code gives the quasiparticle levels, and our own scripts extrapolate them in plane waves and k-points and interpolate them onto a denser mesh of k-points.", "Coordinates of k are in the reciprocal axes of the conventional cell."], "structure": {"cell": {"a": 7.917, "b": 10.927, "c": 7.972}, "sites": [["Rb", "4a", 0, 0.0767, 0], ["Rb", "4a", 0, 0.3996, 0.2], ["Te", "4a", 0, 0.279, 0.6419], ["Se", "8b", 0.2544, 0.1609, 0.3386]], "relaxed_in": "r²SCAN+rVV10", "starting_structure": "a calculated one from the Materials Cloud three-dimensional crystals database, as copied in the data set Massive Atomic Diversity"}, "values": {"band_gap_eV": 1.86, "gap_type": "indirect", "valence_top_at": "near k = (0, 1, 0.17)", "conduction_bottom_at": "near k = (0, 0.67, 0)", "least_direct_gap_eV": 1.94, "least_direct_gap_at": "zone-boundary point k = (0, 1, 0)", "numerical_error_eV": 0.06, "quasiparticle_weight_at_valence_top": 0.74, "quasiparticle_weight_at_conduction_bottom": 0.76, "gap_between_the_same_states_in_r²SCAN_eV": 1.04, "gap_between_the_same_states_with_bare_exchange_eV": 6.0, "band_gap_with_spin_orbit_eV": 1.81, "least_direct_gap_with_spin_orbit_eV": 1.89}, "ground_state": {"method": "r²SCAN+rVV10", "program": "dft", "energy_above_hull_meV_per_atom": 0, "band_gap_eV": 1.03, "band_gap_with_spin_orbit_eV": 0.98, "magnetic_order": "none"}, "notes_on_the_results": {"notes": ["G₀W₀ starts from r²SCAN without rVV10, whose gap on this structure is 1.04 eV.", "At their nearest, the two edges' k-points lie 0.23 Å⁻¹ apart.", "On 45 k-points, with the screening and the empty bands cut off at 100 eV, G₀W₀'s gap is an unconverged 1.87 eV. Extrapolating the mesh, from 27 and 45 points, changes that by −0.01 eV. Extrapolating the basis, by runs with harder PAW files and cutoffs of up to 260 eV on a coarser mesh, and by a remainder that is fitted to higher cutoffs in small cells, changes it by 0.00 eV. An edge lies between the mesh's points, where the correction is interpolated. The numerical error is about ±0.06 eV, mostly from the basis."]}, "run_times": {"this_property": ["G₀W₀@r²SCAN quasiparticle energies with their ground state, 3 runs (10 atoms): from 55 s (3×3×3 k-mesh, 849 bands, 100 eV screening cutoff) to 93 s (45 k-points, 849 bands, 100 eV screening cutoff) on 16 vCPUs (Intel Xeon), summing to 3.7 min.", "G₀W₀@r²SCAN quasiparticle energies with their ground state, 3 runs (10 atoms, 2 k-points): from 32 s (849 bands, 100 eV screening cutoff) to 2.0 min (1,726 bands, 165 eV screening cutoff) on 4 vCPUs (Intel Xeon), summing to 3.5 min.", "r²SCAN+rVV10 single point with band energies (10 atoms, 32 k-points, bands at 15 k-points): 8 s on 16 vCPUs (Intel Xeon).", "r²SCAN+rVV10 single point with band energies (10 atoms, 32 k-points, bands at 2 k-points): 15 s on 4 vCPUs (Intel Xeon).", "r²SCAN single point, 2 runs (10 atoms): 19 s (128 k-points) and 21 s (32 k-points) on 4 vCPUs (Intel Xeon).", "r²SCAN single point with band energies, 2 runs (10 atoms, 32 k-points): 10 s (bands at 53 k-points) and 10 s (bands at 40 k-points) on 16 vCPUs (Intel Xeon).", "r²SCAN single point with band energies (10 atoms, 32 k-points, bands at 2 k-points): 19 s on 4 vCPUs (Intel Xeon).", "r²SCAN+SOC single point with band energies (10 atoms, 32 k-points, with a search for the band edges over many further k-points): 29 s on 16 vCPUs (Intel Xeon).", "Together these used 93 vCPU-minutes."]}}